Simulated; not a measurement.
{"material": "β-Al₀.₇₅Ga₁.₂₅O₃/β-Al₀.₂₅Ga₁.₇₅O₃ on β-AlGaO₃(010)", "family": "junctions of β-Ga₂O₃'s alloys", "design": {"substrate": "beta-AlGaO3", "face": "010", "first": "beta-Al0.75Ga1.25O3", "second": "beta-Al0.25Ga1.75O3"}, "junction": "β-Al₀.₇₅Ga₁.₂₅O₃/β-Al₀.₂₅Ga₁.₇₅O₃ on β-AlGaO₃(010)", "structure": "β-gallia", "substrate": "β-AlGaO₃", "face": "(010)", "method": {"program": "dft", "version": "0.2.0 for most permittivities and relaxations of superlattices", "settings": "PAW at 520 eV. Each layer is relaxed in r²SCAN as a strained bulk crystal. Its band edges are those of a dielectric-dependent hybrid, which is PBE0 with its share of exact exchange set once to the inverse of the layer's electronic permittivity in r²SCAN. r²SCAN adds the shifts from a finer k-mesh and from spin–orbit coupling. The potentials at the atoms of an r²SCAN superlattice line up the two layers, whose middles are held while the interfaces relax, and the barriers are the mean of its two interfaces'."}, "check_against_measurements": {"summary": "The barrier for electrons was compared with 10 measured junctions of β-(Al,Ga)₂O₃ on β-Ga₂O₃ (Bhuiyan et al., 2020, 2021 and 2023; Wakabayashi et al., 2018), each a valence offset from photoemission plus measured gaps, with up to 52% Al, which was rounded to eighths. Its mean error was 0.07 eV in a value and 0.12 eV in a change between two junctions, but nine of the ten come from one laboratory and are uncertain by 0.15 to 0.2 eV, and four are on (100), which isn't offered here since its calculated value depends by up to 0.2 eV on where the alloy's cell is cut. The barrier for holes, on which the type of alignment rests, failed its check, and the face's effect, alloys with In or more Al, other substrates and the gaps are unchecked.", "properties": {"barrier for electrons": {"bar": "met", "least_change_taken_as_resolved": "0.2 eV"}}, "failed": {"barrier for holes": "an error in a change of 0.133 eV, against a bar of 0.06 and 0.125 for predicting no change"}}, "warnings": "An alloy is one small ordered cell, the interfaces are undoped, and the atoms don't vibrate. Whether a layer could be grown, or would relax its strain, separate or take another structure, is untested.", "definitions": "The barrier for electrons is the second layer's conduction edge less the first's, and that for holes is the first's valence edge less the second's. Of the four methods, the last is the result, and the only one that the check against measurements speaks of. The substrate only sets the lattice in the plane. Strain is positive under tension, against a lattice that in an alloy is interpolated linearly between calculated ones.", "barriers_from_the_first_layer_into_the_second_eV": {"r²SCAN": {"electrons": -0.518, "holes": 0.113}, "HSE06": {"electrons": -0.497, "holes": 0.1}, "dielectric-dependent hybrid": {"electrons": -0.563, "holes": -0.012}, "that hybrid with spin–orbit coupling": {"electrons": -0.563, "holes": -0.012}}, "calculated_alignment": "between straddling and staggered, as one barrier is under 0.1 eV", "layers": [{"material": "β-Al₀.₇₅Ga₁.₂₅O₃", "is_an_ordered_model_of_an_alloy": true, "strains_along_the_cell_vectors_in_the_plane_percent": [-0.42, -0.46], "principal_strains_in_the_plane_percent": [-0.48, -0.41], "strain_along_the_growth_percent": -0.34, "mean_bonds_A": {"Al–O": 1.929, "Ga–O": 1.981, "Ga–O in tetrahedra": 1.838}, "electronic_permittivity_r2scan": 3.44, "share_of_exact_exchange": 0.291, "orbitals_of_the_edges_r2scan": {"valence": {"O 2p": 0.985, "Ga 3d": 0.005}, "conduction": {"O 2s": 0.311, "O 2p": 0.053, "Al 3s": 0.129, "Ga 4s": 0.496, "Ga 4p": 0.01}}, "gap_eV": {"r²SCAN": 3.748, "HSE06": 4.885, "dielectric-dependent hybrid": 6.044, "that hybrid with spin–orbit coupling": 6.045}, "structure_before_relaxing_A": {"symbols": ["O", "O", "O", "O", "O", "O", "O", "O", "O", "O", "O", "O", "Al", "Al", "Al", "Ga", "Ga", "Ga", "Ga", "Ga"], "cell": [[5.714, 0.0, 0.0], [-2.896094, 11.677226, 0.0], [0.0, 0.0, 2.998977]], "positions": [[0.150684, 1.926742, 0.0], [2.715958, 2.02016, 0.0], [0.032035, 5.791904, 0.0], [2.78587, 5.885322, 0.0], [0.101948, 9.657066, 0.0], [2.667221, 9.750483, 0.0], [4.233918, 0.046709, 1.499488], [1.549995, 3.818453, 1.499488], [4.115268, 3.911871, 1.499488], [-1.297363, 7.765355, 1.499488], [1.267911, 7.858773, 1.499488], [-1.416012, 11.630517, 1.499488], [2.935132, 3.970257, 0.0], [-0.117226, 7.706969, 0.0], [1.330821, 1.868356, 1.499488], [1.487085, 9.80887, 1.499488], [4.281982, 1.05095, 0.0], [-1.464076, 10.626275, 0.0], [-0.016029, 4.787663, 1.499488], [2.833934, 6.889563, 1.499488]]}, "structure_after_relaxing_A": {"symbols": ["O", "O", "O", "O", "O", "O", "O", "O", "O", "O", "O", "O", "Al", "Al", "Al", "Ga", "Ga", "Ga", "Ga", "Ga"], "cell": [[5.714, 0.0, 0.0], [-2.896094, 11.677226, 0.0], [0.0, 0.0, 2.980705]], "positions": [[0.205005, 1.951329, 0.0], [2.696097, 2.063401, 0.0], [0.014551, 5.828575, 0.0], [2.787297, 5.806799, 0.0], [0.078972, 9.606777, 0.0], [2.691846, 9.730443, 0.0], [4.241071, 0.052978, 1.490353], [1.565431, 3.800425, 1.490353], [4.069532, 3.901304, 1.490353], [-1.265554, 7.725155, 1.490353], [1.230886, 7.820729, 1.490353], [-1.414117, 11.720688, 1.490353], [2.908238, 3.9691, 0.0], [-0.115206, 7.678996, 0.0], [1.359752, 1.896518, 1.490353], [1.475144, 9.807301, 1.490353], [4.298675, 1.114489, 0.0], [-1.451098, 10.657827, 0.0], [-0.032273, 4.767763, 1.490353], [2.834809, 6.871658, 1.490353]]}}, {"material": "β-Al₀.₂₅Ga₁.₇₅O₃", "is_an_ordered_model_of_an_alloy": true, "strains_along_the_cell_vectors_in_the_plane_percent": [-1.23, -1.37], "principal_strains_in_the_plane_percent": [-1.42, -1.21], "strain_along_the_growth_percent": 0.63, "mean_bonds_A": {"Al–O": 1.934, "Ga–O": 1.983, "Ga–O in tetrahedra": 1.834}, "electronic_permittivity_r2scan": 3.64, "share_of_exact_exchange": 0.275, "orbitals_of_the_edges_r2scan": {"valence": {"O 2p": 0.984, "Ga 3d": 0.012}, "conduction": {"O 2s": 0.32, "O 2p": 0.027, "Al 3s": 0.039, "Ga 4s": 0.605, "Ga 4p": 0.008}}, "gap_eV": {"r²SCAN": 3.344, "HSE06": 4.487, "dielectric-dependent hybrid": 5.469, "that hybrid with spin–orbit coupling": 5.47}, "structure_before_relaxing_A": {"symbols": ["O", "O", "O", "O", "O", "O", "O", "O", "O", "O", "O", "O", "Al", "Ga", "Ga", "Ga", "Ga", "Ga", "Ga", "Ga"], "cell": [[5.714, 0.0, 0.0], [-2.896094, 11.677226, 0.0], [0.0, 0.0, 3.047145]], "positions": [[0.150684, 1.926742, 0.0], [2.715958, 2.02016, 0.0], [0.032035, 5.791904, 0.0], [2.78587, 5.885322, 0.0], [0.101948, 9.657066, 0.0], [2.667221, 9.750483, 0.0], [4.233918, 0.046709, 1.523573], [1.549995, 3.818453, 1.523573], [4.115268, 3.911871, 1.523573], [-1.297363, 7.765355, 1.523573], [1.267911, 7.858773, 1.523573], [-1.416012, 11.630517, 1.523573], [2.935132, 3.970257, 0.0], [-0.117226, 7.706969, 0.0], [1.330821, 1.868356, 1.523573], [1.487085, 9.80887, 1.523573], [4.281982, 1.05095, 0.0], [-1.464076, 10.626275, 0.0], [-0.016029, 4.787663, 1.523573], [2.833934, 6.889563, 1.523573]]}, "structure_after_relaxing_A": {"symbols": ["O", "O", "O", "O", "O", "O", "O", "O", "O", "O", "O", "O", "Al", "Ga", "Ga", "Ga", "Ga", "Ga", "Ga", "Ga"], "cell": [[5.714, 0.0, 0.0], [-2.896094, 11.677226, 0.0], [0.0, 0.0, 3.041897]], "positions": [[0.147527, 1.983934, 0.0], [2.729139, 2.078913, -0.0], [0.013655, 5.772376, 0.0], [2.799732, 5.81264, -0.0], [0.111896, 9.656114, -0.0], [2.682779, 9.740567, -0.0], [4.251214, 0.055139, 1.520948], [1.5922, 3.848356, 1.520948], [4.063032, 3.916648, 1.520948], [-1.321654, 7.76139, 1.520948], [1.26322, 7.834136, 1.520948], [-1.41709, 11.660153, 1.520948], [2.929188, 3.975857, 0.0], [-0.12778, 7.67892, 0.0], [1.344973, 1.890888, 1.520948], [1.495049, 9.808473, 1.520948], [4.28305, 1.076199, -0.0], [-1.452063, 10.635934, -0.0], [-0.031439, 4.749415, 1.520948], [2.822428, 6.836205, 1.520948]]}}], "superlattice": {"thicknesses_A": {"β-Al₀.₂₅Ga₁.₇₅O₃": 10.6, "β-Al₀.₇₅Ga₁.₂₅O₃": 10.4}, "atoms_held": [2, 5, 9, 12, 16, 19, 22, 25, 29, 32, 36, 39, 44, 47, 50, 53, 58, 61, 64, 67, 71, 74, 78, 81, 85, 88, 93, 96, 100, 103, 107, 110, 113, 116, 121, 124, 127, 130, 135, 138], "structure_before_relaxing_A": {"symbols": ["O", "O", "O", "O", "O", "O", "O", "O", "O", "O", "O", "O", "O", "O", "O", "O", "O", "O", "O", "O", "O", "O", "O", "O", "O", "O", "O", "O", "O", "O", "O", "O", "O", "O", "O", "O", "O", "O", "O", "O", "O", "O", "Al", "Al", "Al", "Al", "Ga", "Ga", "Ga", "Ga", "Ga", "Ga", "Ga", "Ga", "Ga", "Ga", "Ga", "Ga", "Ga", "Ga", "Ga", "Ga", "Ga", "Ga", "Ga", "Ga", "Ga", "Ga", "Ga", "Ga", "O", "O", "O", "O", "O", "O", "O", "O", "O", "O", "O", "O", "O", "O", "O", "O", "O", "O", "O", "O", "O", "O", "O", "O", "O", "O", "O", "O", "O", "O", "O", "O", "O", "O", "O", "O", "O", "O", "O", "O", "O", "O", "Al", "Al", "Al", "Al", "Al", "Al", "Al", "Al", "Al", "Al", "Al", "Ga", "Ga", "Ga", "Ga", "Ga", "Ga", "Ga", "Ga", "Ga", "Ga", "Ga", "Ga", "Ga", "Ga", "Ga", "Ga", "Ga"], "cell": [[5.714, 0.0, 0.0], [-2.896094, 11.677226, 0.0], [0.0, 0.0, 21.079107]], "positions": [[0.147527, 1.983934, 0.0], [0.147527, 1.983934, 3.041897], [0.147527, 1.983934, 6.083794], [0.147527, 1.983934, 9.125691], [2.729139, 2.078913, 3.041897], [2.729139, 2.078913, 6.083794], [2.729139, 2.078913, 9.125691], [0.013655, 5.772376, 0.0], [0.013655, 5.772376, 3.041897], [0.013655, 5.772376, 6.083794], [0.013655, 5.772376, 9.125691], [2.799732, 5.81264, 3.041897], [2.799732, 5.81264, 6.083794], [2.799732, 5.81264, 9.125691], [0.111896, 9.656114, 0.0], [0.111896, 9.656114, 3.041897], [0.111896, 9.656114, 6.083794], [0.111896, 9.656114, 9.125691], [2.682779, 9.740567, 3.041897], [2.682779, 9.740567, 6.083794], [2.682779, 9.740567, 9.125691], [4.251214, 0.055139, 1.520948], [4.251214, 0.055139, 4.562845], [4.251214, 0.055139, 7.604742], [1.5922, 3.848356, 1.520948], [1.5922, 3.848356, 4.562845], [1.5922, 3.848356, 7.604742], [1.5922, 3.848356, 10.646639], [4.063032, 3.916648, 1.520948], [4.063032, 3.916648, 4.562845], [4.063032, 3.916648, 7.604742], [-1.321654, 7.76139, 1.520948], [-1.321654, 7.76139, 4.562845], [-1.321654, 7.76139, 7.604742], [-1.321654, 7.76139, 10.646639], [1.26322, 7.834136, 1.520948], [1.26322, 7.834136, 4.562845], [1.26322, 7.834136, 7.604742], [-1.41709, 11.660153, 1.520948], [-1.41709, 11.660153, 4.562845], [-1.41709, 11.660153, 7.604742], [-1.41709, 11.660153, 10.646639], [2.929188, 3.975857, 0.0], [2.929188, 3.975857, 3.041897], [2.929188, 3.975857, 6.083794], [2.929188, 3.975857, 9.125691], [-0.12778, 7.67892, 3.041897], [-0.12778, 7.67892, 6.083794], [-0.12778, 7.67892, 9.125691], [1.344973, 1.890888, 1.520948], [1.344973, 1.890888, 4.562845], [1.344973, 1.890888, 7.604742], [1.495049, 9.808473, 1.520948], [1.495049, 9.808473, 4.562845], [1.495049, 9.808473, 7.604742], [1.495049, 9.808473, 10.646639], [4.28305, 1.076199, 0.0], [4.28305, 1.076199, 3.041897], [4.28305, 1.076199, 6.083794], [4.28305, 1.076199, 9.125691], [-1.452063, 10.635934, 3.041897], [-1.452063, 10.635934, 6.083794], [-1.452063, 10.635934, 9.125691], [-0.031439, 4.749415, 1.520948], [-0.031439, 4.749415, 4.562845], [-0.031439, 4.749415, 7.604742], [2.822428, 6.836205, 1.520948], [2.822428, 6.836205, 4.562845], [2.822428, 6.836205, 7.604742], [2.822428, 6.836205, 10.646639], [0.205005, 1.951329, 12.136992], [0.205005, 1.951329, 15.117697], [0.205005, 1.951329, 18.098402], [2.696097, 2.063401, 12.136992], [2.696097, 2.063401, 15.117697], [2.696097, 2.063401, 18.098402], [2.696097, 2.063401, -0.0], [0.014551, 5.828575, 12.136992], [0.014551, 5.828575, 15.117697], [0.014551, 5.828575, 18.098402], [2.787297, 5.806799, 12.136992], [2.787297, 5.806799, 15.117697], [2.787297, 5.806799, 18.098402], [2.787297, 5.806799, -0.0], [0.078972, 9.606777, 12.136992], [0.078972, 9.606777, 15.117697], [0.078972, 9.606777, 18.098402], [2.691846, 9.730443, 12.136992], [2.691846, 9.730443, 15.117697], [2.691846, 9.730443, 18.098402], [2.691846, 9.730443, -0.0], [4.241071, 0.052978, 10.64664], [4.241071, 0.052978, 13.627345], [4.241071, 0.052978, 16.60805], [4.241071, 0.052978, 19.588755], [1.565431, 3.800425, 13.627345], [1.565431, 3.800425, 16.60805], [1.565431, 3.800425, 19.588755], [4.069532, 3.901304, 10.64664], [4.069532, 3.901304, 13.627345], [4.069532, 3.901304, 16.60805], [4.069532, 3.901304, 19.588755], [-1.265554, 7.725155, 13.627345], [-1.265554, 7.725155, 16.60805], [-1.265554, 7.725155, 19.588755], [1.230886, 7.820729, 10.64664], [1.230886, 7.820729, 13.627345], [1.230886, 7.820729, 16.60805], [1.230886, 7.820729, 19.588755], [1.481977, 0.043462, 13.627345], [1.481977, 0.043462, 16.60805], [1.481977, 0.043462, 19.588755], [2.908238, 3.9691, 12.136992], [2.908238, 3.9691, 15.117697], [2.908238, 3.9691, 18.098402], [-0.115206, 7.678996, 12.136992], [-0.115206, 7.678996, 15.117697], [-0.115206, 7.678996, 18.098402], [-0.115206, 7.678996, -0.0], [1.359752, 1.896518, 10.64664], [1.359752, 1.896518, 13.627345], [1.359752, 1.896518, 16.60805], [1.359752, 1.896518, 19.588755], [1.475144, 9.807301, 13.627345], [1.475144, 9.807301, 16.60805], [1.475144, 9.807301, 19.588755], [4.298675, 1.114489, 12.136992], [4.298675, 1.114489, 15.117697], [4.298675, 1.114489, 18.098402], [-1.451098, 10.657827, 12.136992], [-1.451098, 10.657827, 15.117697], [-1.451098, 10.657827, 18.098402], [-1.451098, 10.657827, -0.0], [-0.032273, 4.767763, 10.64664], [-0.032273, 4.767763, 13.627345], [-0.032273, 4.767763, 16.60805], [-0.032273, 4.767763, 19.588755], [2.834809, 6.871658, 13.627345], [2.834809, 6.871658, 16.60805], [2.834809, 6.871658, 19.588755]]}, "structure_after_relaxing_A": {"symbols": ["O", "O", "O", "O", "O", "O", "O", "O", "O", "O", "O", "O", "O", "O", "O", "O", "O", "O", "O", "O", "O", "O", "O", "O", "O", "O", "O", "O", "O", "O", "O", "O", "O", "O", "O", "O", "O", "O", "O", "O", "O", "O", "Al", "Al", "Al", "Al", "Ga", "Ga", "Ga", "Ga", "Ga", "Ga", "Ga", "Ga", "Ga", "Ga", "Ga", "Ga", "Ga", "Ga", "Ga", "Ga", "Ga", "Ga", "Ga", "Ga", "Ga", "Ga", "Ga", "Ga", "O", "O", "O", "O", "O", "O", "O", "O", "O", "O", "O", "O", "O", "O", "O", "O", "O", "O", "O", "O", "O", "O", "O", "O", "O", "O", "O", "O", "O", "O", "O", "O", "O", "O", "O", "O", "O", "O", "O", "O", "O", "O", "Al", "Al", "Al", "Al", "Al", "Al", "Al", "Al", "Al", "Al", "Al", "Ga", "Ga", "Ga", "Ga", "Ga", "Ga", "Ga", "Ga", "Ga", "Ga", "Ga", "Ga", "Ga", "Ga", "Ga", "Ga", "Ga"], "cell": [[5.714, 0.0, 0.0], [-2.896094, 11.677226, 0.0], [0.0, 0.0, 21.079107]], "positions": [[0.176467, 1.963567, -0.044952], [0.145962, 1.982381, 3.039212], [0.147527, 1.983934, 6.083794], [0.180193, 1.964478, 9.181956], [2.725953, 2.082753, 3.03822], [2.729139, 2.078913, 6.083794], [2.714033, 2.072195, 9.170049], [0.015147, 5.829462, 0.021503], [0.016191, 5.777604, 3.047115], [0.013655, 5.772376, 6.083794], [0.015503, 5.775529, 9.116702], [2.805096, 5.821194, 3.035686], [2.799732, 5.81264, 6.083794], [2.795856, 5.814572, 9.124898], [0.086158, 9.60551, 0.013441], [0.107824, 9.65071, 3.038912], [0.111896, 9.656114, 6.083794], [0.104214, 9.658276, 9.124242], [2.681761, 9.727394, 3.039374], [2.682779, 9.740567, 6.083794], [2.691779, 9.736671, 9.12276], [4.249507, 0.058678, 1.523409], [4.251214, 0.055139, 4.562845], [4.257833, 0.064987, 7.610744], [1.585163, 3.848233, 1.52025], [1.5922, 3.848356, 4.562845], [1.588342, 3.843161, 7.609611], [1.570505, 3.800921, 10.634903], [4.069793, 3.910203, 1.521738], [4.063032, 3.916648, 4.562845], [4.061641, 3.904919, 7.608782], [-1.289642, 7.740264, 1.465206], [-1.321654, 7.76139, 4.562845], [-1.322932, 7.758514, 7.607997], [-1.293439, 7.740629, 10.691368], [1.248123, 7.827962, 1.474178], [1.26322, 7.834136, 4.562845], [1.260702, 7.838701, 7.609933], [-1.41417, 11.662187, 1.530974], [-1.41709, 11.660153, 4.562845], [-1.413556, 11.666122, 7.598513], [-1.413018, 11.720913, 10.624218], [2.919563, 3.973974, 0.01297], [2.928906, 3.978441, 3.040184], [2.929188, 3.975857, 6.083794], [2.919325, 3.971502, 9.126469], [-0.136815, 7.679482, 3.025601], [-0.12778, 7.67892, 6.083794], [-0.138473, 7.681596, 9.138127], [1.334106, 1.891739, 1.509583], [1.344973, 1.890888, 4.562845], [1.336156, 1.891376, 7.620283], [1.485101, 9.806288, 1.522697], [1.495049, 9.808473, 4.562845], [1.495585, 9.812283, 7.606087], [1.486968, 9.810035, 10.631426], [4.289771, 1.094513, 0.010113], [4.278184, 1.080253, 3.044056], [4.28305, 1.076199, 6.083794], [4.291467, 1.09587, 9.128774], [-1.457482, 10.634976, 3.044723], [-1.452063, 10.635934, 6.083794], [-1.453386, 10.660454, 9.129352], [-0.033495, 4.771683, 1.51751], [-0.031439, 4.749415, 4.562845], [-0.03642, 4.749617, 7.602654], [2.829211, 6.854607, 1.516672], [2.822428, 6.836205, 4.562845], [2.817557, 6.839061, 7.603987], [2.827598, 6.853844, 10.638149], [0.210156, 1.948685, 12.133031], [0.205005, 1.951329, 15.117697], [0.207485, 1.945676, 18.095305], [2.701118, 2.061639, 12.130687], [2.696097, 2.063401, 15.117697], [2.699676, 2.064012, 18.099621], [2.713693, 2.073032, -0.0314], [0.015021, 5.825822, 12.124624], [0.014551, 5.828575, 15.117697], [0.01631, 5.828996, 18.10117], [2.783639, 5.799913, 12.134697], [2.787297, 5.806799, 15.117697], [2.788536, 5.81156, 18.101955], [2.791454, 5.807334, 0.014114], [0.083263, 9.613273, 12.134098], [0.078972, 9.606777, 15.117697], [0.079494, 9.605394, 18.10191], [2.693436, 9.748631, 12.13067], [2.691846, 9.730443, 15.117697], [2.692233, 9.731956, 18.102302], [2.684061, 9.740076, 0.016618], [4.244253, 0.051162, 10.631151], [4.24297, 0.058012, 13.623138], [4.241071, 0.052978, 16.60805], [4.236906, 0.043898, 19.592168], [1.565241, 3.798405, 13.623606], [1.565431, 3.800425, 16.60805], [1.568119, 3.806146, 19.590555], [4.06376, 3.914008, 10.632232], [4.070366, 3.902642, 13.623609], [4.069532, 3.901304, 16.60805], [4.071564, 3.918979, 19.5939], [-1.263917, 7.721947, 13.630954], [-1.265554, 7.725155, 16.60805], [-1.260839, 7.724927, 19.591788], [1.248196, 7.830528, 10.680977], [1.233493, 7.821648, 13.628011], [1.230886, 7.820729, 16.60805], [1.235051, 7.818247, 19.592983], [1.484808, 0.043353, 13.624168], [1.481977, 0.043462, 16.60805], [1.482783, 0.038559, 19.602312], [2.910542, 3.966123, 12.130018], [2.908238, 3.9691, 15.117697], [2.911088, 3.974247, 18.102934], [-0.107755, 7.681832, 12.149128], [-0.115206, 7.678996, 15.117697], [-0.114448, 7.678744, 18.097287], [-0.106547, 7.680626, -0.000801], [1.368346, 1.898136, 10.646241], [1.360014, 1.895553, 13.627832], [1.359752, 1.896518, 16.60805], [1.366946, 1.89798, 19.577964], [1.477802, 9.812929, 13.622789], [1.475144, 9.807301, 16.60805], [1.477538, 9.802542, 19.596177], [4.30408, 1.110586, 12.12544], [4.298675, 1.114489, 15.117697], [4.300587, 1.109702, 18.103155], [-1.444504, 10.664691, 12.126222], [-1.451098, 10.657827, 15.117697], [-1.449884, 10.659771, 18.103008], [-1.448453, 10.64066, 0.009576], [-0.029152, 4.754336, 10.636663], [-0.030954, 4.770222, 13.622577], [-0.032273, 4.767763, 16.60805], [-0.026166, 4.774888, 19.599075], [2.836388, 6.868391, 13.623708], [2.834809, 6.871658, 16.60805], [2.840565, 6.868972, 19.598567]]}}, "run_times": ["r²SCAN relaxation of a strained layer in the DFT code, 2 runs (20 atoms): 27 to 42 s each on 16 vCPUs (AMD EPYC).", "r²SCAN bands and permittivity of a strained layer in the DFT code, 2 runs (20 atoms): 322 to 363 s each on 16 vCPUs (AMD EPYC).", "r²SCAN, HSE06, dielectric-dependent hybrid and spin–orbit levels of a strained layer in the DFT code, 2 runs (20 atoms): 108 to 111 s each on 16 vCPUs (AMD EPYC).", "r²SCAN relaxation of the superlattice (140 atoms): 113 s on 16 vCPUs (AMD EPYC)."]}